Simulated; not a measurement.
{"formula": "SrC8", "space_group": "P6/mmm", "property": "orbital make-up of the electronic states", "method": {"name": "r²SCAN, with Löwdin's projections of the states", "program": "our DFT code", "known_error": "In our tests on 61 crystals, our DFT code and VASP agreed within 0.05 eV on a centre and 1 point on a share nine times in ten, but another choice of orbitals often changes a share by 10 to 60% of itself, and typically moves a centre by 0.1 eV, or by 0.3 for an early metal's d and 0.7 for a metal's p."}, "notes": ["Our DFT code projects the states on free atoms' orbitals, made orthogonal by Löwdin's method, and our own script averages over energy, so counts and shares are approximate.", "A shell's centre is the mean energy of the middle 80% of its filled states, over all its element's atoms, and its marks are the means around their 10% and 90% points. Its count includes its share of the bonds, so a formally empty shell has one too.", "Energies are from the Fermi level, and states are counted down to −17 eV. A shell may have gaps between its marks, so its centre is a mean and needn't be a level. Weight in a distant band can pull a mark far out, and the centre too.", "Densities of states are of both spins, and are converged to about 5%, except beside narrow peaks and in dips. Those at the Fermi level are averaged over about 0.1 eV, so beside a steep edge they take in its tail.", "The rest of the states lies in shells that aren't named, such as most elements' outer s, or in no orbital, as between the atoms. Most metals' empty p shells aren't projected on, so their neighbours' counts and shares take in part of that weight.", "The empty d shell of Sr is projected on for the shares, and not for the counts.", "The d shell of Sr is wide enough to take in part of the neighbours' states, so its weight at the Fermi level can be too high."], "structure": {"cell": {"a": 4.977, "c": 4.859}, "sites": [["Sr", "1a", 0, 0, 0], ["C", "2d", "1/3", "2/3", 0.5], ["C", "6m", 0.1672, 0.3344, 0.5]], "relaxed_in": "r²SCAN", "starting_structure": "a calculated one, made by putting other elements into a structure from the Materials Project or the Crystallography Open Database and relaxing it with the learned potential PET-OMat"}, "values": {"filled_shells": {"C 2p": {"electrons_per_atom": 3.0, "centre_eV": -7.85, "lower_mark_eV": -13.5, "upper_mark_eV": -3.2}}, "states_at_the_fermi_level_per_eV_per_atom": 0.22, "mean_states_per_eV_per_atom_in_ranges_from_the_fermi_level": {"−1.5 to 0 eV": 0.15, "−0.3 to 0 eV": 0.2, "0 to 0.3 eV": 0.21, "0 to 1.5 eV": 0.2}, "shares_at_the_fermi_level_percent": {"C 2p": 66, "Sr 4d": 20, "the rest": 14}, "states_at_the_fermi_level_per_eV_per_atom_of_its_element": {"Sr 4d": 0.39, "C 2p": 0.16}}, "ground_state": {"method": "r²SCAN", "program": "our DFT code", "energy_above_hull_meV_per_atom": 7, "magnetic_order": "none"}, "notes_on_the_results": {"notes": ["Within 1.5 eV of the Fermi level the density of states, per eV and atom and averaged over about 0.1 eV, is highest (0.24) at the upper end of that range. Within 1.5 eV of the Fermi level it is lowest (0.021) at the lower end of that range.", "The remaining notes are on the crystal's structure and ground state.", "Another structure of this formula, one from OQMD in space group Fddd, lies 5 meV per atom below the crystal."]}, "run_times": {"this_property": ["Our DFT code, r²SCAN single point with density of states, 2 runs (9 atoms, 448 k-points, 3,150-point k-mesh for the density of states): 13 to 19 s each on 4 vCPUs (AMD EPYC).", "Of these, the runs added for the analysis of the shells (methods run: r²SCAN) used 52 vCPU-seconds.", "Of these, the runs added for the analysis of the Fermi level (methods run: r²SCAN) used 76 vCPU-seconds.", "A calculation may also rest on runs that weren't added for it."]}}